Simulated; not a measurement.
{"formula": "TlLaSe2", "space_group": "R-3m", "property": "effective masses", "method": {"name": "r²SCAN+rVV10 without spin–orbit coupling or phonons, as the bare bands' conductivity masses, averaged over each edge's carriers at 300 K", "program": "The DFT code and BoltzTraP2 26.3.1", "known_error": "In our tests against HSE06 with spin–orbit coupling, r²SCAN's mean masses were 8% off for the electrons of 12 semiconductors and 13% off for the holes of nine, which were mostly too light."}, "notes": ["A carrier's mass is the harmonic mean over directions.", "The distance to the next band is the least at one k-point, among the states within 0.1 eV of the edge.", "Spin–orbit coupling on its heavy atoms can change the masses markedly.", "Coordinates of k are in the reciprocal axes of the conventional cell.", "The remaining notes are on the crystal's structure and ground state.", "The gap in r²SCAN+rVV10 is typically 20 to 30% too narrow, by our tests."], "values": {"electron_mass_mₑ": 1.2, "electron_masses_by_direction_mₑ": {"in the ab plane": 1.0, "along c": 2.1}, "electron_density_of_states_mass_mₑ": 3.2, "effective_density_of_conduction_states_at_300_K_per_cm3": 1.4e+20, "conduction_bottom_at": "zone-boundary point k = (0, 0.5, 1)", "distance_to_the_next_conduction_band_eV": 0.27, "hole_mass_mₑ": 0.37, "hole_masses_by_direction_mₑ": {"in the ab plane": 0.48, "along c": 0.26}, "hole_density_of_states_mass_mₑ": 0.37, "effective_density_of_valence_states_at_300_K_per_cm3": 5.7e+18, "valence_top_at": "zone-boundary point k = (0, 0, 1.5)", "distance_to_the_next_valence_band_eV": 0.97}, "structure": {"cell": {"a": 4.387, "c": 22.811}, "sites": [["Tl", "3a", 0, 0, 0], ["La", "3b", 0, 0, 0.5], ["Se", "6c", 0, 0, 0.2383]], "relaxed_in": "r²SCAN+rVV10", "starting_structure": "a calculated one, made by putting other elements into a structure from the Materials Project or the Crystallography Open Database and relaxing it with the learned potential PET-OMat"}, "ground_state": {"method": "r²SCAN+rVV10", "program": "dft", "energy_above_hull_meV_per_atom": 0, "magnetic_order": "none"}, "run_times": {"this_property": ["r²SCAN+rVV10 single point with band energies, 4 runs (4 atoms, 81 k-points): from 7 s (bands at 58 k-points) to 15 s (bands at 253 k-points) on 4 vCPUs (Intel Xeon), summing to 46 s.", "r²SCAN+rVV10 single point with band energies, 2 runs (4 atoms, 81 k-points, bands at 320 k-points): 4 to 6 s each on 16 vCPUs.", "BoltzTraP2, band interpolation and Boltzmann transport (4 atoms, 3 bands, 607 irreducible k-points): 26 s on 4 vCPUs (Intel Xeon).", "Together these used 7.5 vCPU-minutes."]}}